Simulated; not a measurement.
{"formula": "SrZn2AlGe", "space_group": "I4mm", "property": "Bader charges", "method": {"name": "r²SCAN, with Bader's analysis of the density", "program": "our DFT code", "known_error": "In our tests on over 100 crystals, our DFT code's and VASP's mean charges of an element differed by 0.01 e in the median, and by about 0.3 e at most, in perchlorates, where our DFT code's match a calculation with all the electrons."}, "notes": ["A Bader charge is not an oxidation state: in a salt it's usually smaller, and in an alloy it also counts how the atoms share the space.", "Our own script averages the atoms' charges, and gives any maximum of the density on a bond between two like atoms of a non-metal or metalloid to those atoms.", "Electrons between the atoms, as in an electride, count as an atom's unless the density has a maximum there."], "values": {"mean_charges_e": {"Sr": 1.35, "Zn": -0.39, "Al": 0.75, "Ge": -1.33}, "mean_basin_volumes_Å3": {"Sr": 18.9, "Zn": 20.0, "Al": 15.1, "Ge": 27.8}}, "structure": {"cell": {"a": 4.318, "c": 10.92}, "sites": [["Sr", "2a", 0, 0, 0], ["Zn", "4b", 0, 0.5, 0.2467], ["Al", "2a", 0, 0, 0.3773], ["Ge", "2a", 0, 0, 0.6109]], "relaxed_in": "r²SCAN", "starting_structure": "a calculated one from the Open Quantum Materials Database"}, "ground_state": {"method": "r²SCAN", "program": "our DFT code", "energy_above_hull_meV_per_atom": 39, "magnetic_order": "none"}, "run_times": {"this_property": ["Our DFT code, r²SCAN single point with Bader charges (5 atoms, 864 k-points): 14 s on 4 vCPUs (AMD EPYC)."]}}